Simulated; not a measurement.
{"film": "amorphous SiO₂ of low density", "gas": "CH₄", "method": "Plane-wave PAW DFT in VASP 6.6.1, at Γ, in fixed periodic cells with one neutral molecule or atom of the gas. The learned potential PET-MAD-S 1.6, with D3, proposed the sites and paths, and chose the optimiser's steps. Any structure here was then relaxed on r²SCAN+rVV10's own forces, with a cutoff of 400 eV and VASP's standard PAW datasets for most non-metals. Those settings also gave the vibrations, and leave multiple bonds such as N₂'s about 1% too long. Energies are single points at those structures, with more accurate datasets and a cutoff of 600 eV, in r²SCAN+rVV10, rev-vdW-DF2, PBE0-D3(BJ) and r²SCAN. The last lacks long-range dispersion, and any of them may prefer another site or path than the first's. Spin is assumed to be absent. Energies have no zero-point or thermal term, unless they say so.", "cells": "The film is modelled by 5 periodic cells, with no surface, which were chosen from 12 for a low energy and a wide gap. Each was built from chosen groups, with no dangling bond, by Wooten, Winer and Weaire's bond switching on our own rough springs, at a chosen 1.8 g/cm³, so its chemistry is assumed, and a deposited film has more defects. The learned potential PET-MAD-S 1.6 then relaxed each, with or without a brief anneal, and kept whichever of 60 or more local disturbances lowered it, and r²SCAN+rVV10 relaxed it to zero stress. This case tried 5 of them, with their atoms relaxed again in VASP.", "check_against_measurements": "This case has no verdict of its own. r²SCAN+rVV10's medians, with zero-point energy, were compared with measurements by marks that were set beforehand. For He, Ne, H₂, O₂, Ar and N₂ in plain, melt-quenched amorphous SiO₂ they're 0.07 eV from silica glass's heats of solution on average, and five bind too strongly. That passes the mark of 0.1 eV, but is 64% of their mean size, so it shows little more than that they're small. SiO₂ of ordinary density that was built by bond switching does the same.", "known_errors": "These are in r²SCAN+rVV10, with percentages of the values' mean size. A case's cells scatter by 0.12 eV (33%) on average, as a standard deviation, so a median of five is itself rough. In cells of 22 films, nearly all of light elements, eight k-points, relaxing at the final settings, or single points in a second code (our DFT code) each moved the value by at most 0.006 eV (under 2%) on average, as did eight copies of the cell with one molecule, in the learned potential. A harder search from another seed found a site more than 0.05 eV lower in 1 of 30 cells, by 0.38 eV (57% of that one).", "film_alone": {"atoms_in_a_cell": {"Si": 36, "O": 72}, "density_g_per_cm3": 1.95, "median_gap_at_Γ_eV": {"r²SCAN+rVV10": 6.31, "rev-vdW-DF2": 5.48, "PBE0-D3(BJ)": 8.24, "r²SCAN": 6.42}}, "definitions": "A cell's energy of solution is that of moving one molecule or atom from the vacuum to the lowest site found in that cell, and is negative where it binds. The gas has to stay whole, with no new covalent bond, though it may bind to a metal's ion, and H₂O, NH₃, HF and H₂ to any cation. The potential relaxed it from dozens of starts in each cell, and r²SCAN+rVV10 from the lowest few of those. A real film also has rare sites that cells so small lack, which could hold the first of a gas more tightly. The gas's vibrations are harmonic, with the film held. One whose force constant is negative or under 0.05 eV/Å² is listed as soft, and is raised to that wherever it's used. The film's strain energy is that of its atoms as they stand, with the gas taken away, minus the relaxed film's. Two of the film's atoms count as bonded up to 0.33 Å beyond their covalent radii's sum, but not a metal to a metal, Si or Ge, nor two cations that only share an edge. A bond is listed as broken or made only if their distance also changes by more than 0.5 Å.", "cells_with_a_value": 5, "free_gas_in_r²SCAN+rVV10": {"bonds_Å": [1.09, 1.09, 1.09, 1.09], "wavenumbers_per_cm": [1320, 1320, 1320, 1560, 1560, 3020, 3140, 3140, 3150]}, "median_energy_of_solution_eV": {"r²SCAN+rVV10": -0.3, "rev-vdW-DF2": -0.28, "PBE0-D3(BJ)": -0.32, "r²SCAN": -0.09}, "methods_with_dispersion_agree": {"on_the_sign": true, "spread_eV": 0.04, "as_a_percent_of_r²SCAN+rVV10's": 13}, "r²SCAN+rVV10's_median_with_the_gas's_zero-point_energy_eV": -0.25, "by_cell": {"cell 1": {"energy_above_the_free_gas_eV": {"r²SCAN+rVV10": -0.34, "rev-vdW-DF2": -0.33, "PBE0-D3(BJ)": -0.36, "r²SCAN": -0.13}, "r²SCAN+rVV10": {"zero-point_energy_above_the_free_gas's_eV": 0.03, "gas's_wavenumbers_per_cm": ["soft", "soft", 90, "soft", "soft", 140, 1300, 1310, 1310, 1540, 1540, 3010, 3120, 3120, 3130], "gas's_bonds_Å": [1.092, 1.092, 1.093, 1.093], "nearest_contacts_Å": "H···O 2.93, H···O 2.94, H···O 2.97, H···O 2.99, H···O 3.01, H···O 3.05", "gas's_Bader_charge": 0.0, "from_its_centre_to_the_untouched_film's_nearest_atom_Å": 3.45, "film's_largest_move_Å": "O 0.02", "film's_strain_energy_eV": 0.0, "film's_bonds_changed": "none", "gas's_atoms_from_its_centre_Å": "C 0.00 0.00 0.00; H 0.29 0.38 -0.98; H -0.91 0.50 0.33; H 0.80 0.19 0.72; H -0.19 -1.07 -0.06", "film's_atoms_within_4_Å_of_that_centre": "O 3.07 -1.46 -0.61; O -0.98 -0.22 3.32; O 0.22 -2.48 2.84; O 0.41 2.78 2.52; O 1.61 -1.94 -2.83; O -3.25 -0.23 1.93; O 2.82 0.38 -2.54; Si 2.89 -1.21 -2.21; O 3.38 1.80 0.42; O 0.23 -3.66 -1.39; O -0.49 3.88 0.33; O -2.28 2.67 1.92"}}, "cell 2": {"energy_above_the_free_gas_eV": {"r²SCAN+rVV10": -0.3, "rev-vdW-DF2": -0.29, "PBE0-D3(BJ)": -0.32, "r²SCAN": -0.1}, "r²SCAN+rVV10": {"zero-point_energy_above_the_free_gas's_eV": 0.03, "gas's_wavenumbers_per_cm": ["soft", "soft", "soft", "soft", 130, 150, 1310, 1310, 1310, 1540, 1540, 3010, 3120, 3130, 3140], "gas's_bonds_Å": [1.091, 1.092, 1.092, 1.093], "nearest_contacts_Å": "H···O 2.76, H···O 2.89, H···O 2.98, H···O 3.04, H···O 3.06, H···O 3.15", "gas's_Bader_charge": 0.0, "from_its_centre_to_the_untouched_film's_nearest_atom_Å": 3.5, "film's_largest_move_Å": "O 0.03", "film's_strain_energy_eV": 0.0, "film's_bonds_changed": "none", "gas's_atoms_from_its_centre_Å": "C 0.00 0.00 0.00; H -0.35 -0.78 -0.68; H 1.06 -0.14 0.21; H -0.57 -0.04 0.93; H -0.14 0.97 -0.47", "film's_atoms_within_4_Å_of_that_centre": "O 0.55 -2.75 2.08; O 0.10 3.10 1.68; O 1.49 -1.93 -2.59; O 3.29 1.28 -0.57; O -2.08 -2.57 1.39; O 1.96 -3.03 -0.27; O 1.59 1.33 2.98; O -3.61 -1.25 -0.28; Si 1.98 -3.11 1.37"}}, "cell 3": {"energy_above_the_free_gas_eV": {"r²SCAN+rVV10": -0.3, "rev-vdW-DF2": -0.27, "PBE0-D3(BJ)": -0.31, "r²SCAN": -0.07}, "r²SCAN+rVV10": {"zero-point_energy_above_the_free_gas's_eV": 0.05, "gas's_wavenumbers_per_cm": [80, 90, 120, 140, 220, 230, 1300, 1320, 1320, 1540, 1550, 3010, 3120, 3140, 3150], "gas's_bonds_Å": [1.09, 1.091, 1.091, 1.093], "nearest_contacts_Å": "H···O 2.68, H···O 2.78, H···O 2.78, H···O 2.81, H···O 2.87, H···O 2.87", "gas's_Bader_charge": 0.02, "from_its_centre_to_the_untouched_film's_nearest_atom_Å": 3.2, "film's_largest_move_Å": "O 0.02", "film's_strain_energy_eV": 0.0, "film's_bonds_changed": "none", "gas's_atoms_from_its_centre_Å": "C 0.00 0.00 0.00; H 0.06 1.06 -0.25; H -0.19 -0.11 1.07; H 0.94 -0.48 -0.25; H -0.81 -0.46 -0.57", "film's_atoms_within_4_Å_of_that_centre": "O 2.30 0.53 2.18; O -0.35 0.17 -3.23; O -3.11 0.88 0.50; O -0.66 -3.05 1.05; O 1.51 -3.10 -0.37; O -2.60 1.06 -2.05; Si 0.02 -3.69 -0.29; Si -3.12 1.89 -0.76; O 3.78 -0.12 0.03; O -2.11 3.13 -0.53; Si 3.51 0.96 1.21; O -0.73 -3.39 -1.67; Si -1.60 1.19 -3.31; O -2.89 -0.99 2.43"}}, "cell 4": {"energy_above_the_free_gas_eV": {"r²SCAN+rVV10": -0.27, "rev-vdW-DF2": -0.24, "PBE0-D3(BJ)": -0.3, "r²SCAN": -0.09}, "r²SCAN+rVV10": {"zero-point_energy_above_the_free_gas's_eV": 0.04, "gas's_wavenumbers_per_cm": ["soft", "soft", "soft", 100, 130, 190, 1310, 1320, 1320, 1540, 1550, 3010, 3110, 3130, 3140], "gas's_bonds_Å": [1.091, 1.091, 1.092, 1.095], "nearest_contacts_Å": "H···O 2.67, H···O 2.82, H···O 2.89, H···O 2.92, H···O 3.01, H···O 3.18", "gas's_Bader_charge": 0.01, "from_its_centre_to_the_untouched_film's_nearest_atom_Å": 3.25, "film's_largest_move_Å": "O 0.07", "film's_strain_energy_eV": 0.0, "film's_bonds_changed": "none", "gas's_atoms_from_its_centre_Å": "C 0.00 0.00 0.00; H 0.36 0.08 1.03; H -1.01 0.43 -0.07; H -0.04 -1.05 -0.30; H 0.67 0.54 -0.67", "film's_atoms_within_4_Å_of_that_centre": "O -1.28 -1.66 2.52; O -0.16 2.38 -2.42; O 0.14 0.00 -3.58; O 0.26 3.67 -0.14; O -0.40 2.90 2.30; O -1.04 0.69 3.51; O -2.16 2.94 -0.89; Si -0.73 3.48 -1.39; Si -0.64 1.41 -3.61; Si -2.10 -0.52 3.30"}}, "cell 5": {"energy_above_the_free_gas_eV": {"r²SCAN+rVV10": -0.29, "rev-vdW-DF2": -0.28, "PBE0-D3(BJ)": -0.32, "r²SCAN": -0.09}, "r²SCAN+rVV10": {"zero-point_energy_above_the_free_gas's_eV": 0.03, "gas's_wavenumbers_per_cm": ["soft", "soft", "soft", 90, 140, 160, 1310, 1310, 1310, 1540, 1540, 3010, 3120, 3130, 3140], "gas's_bonds_Å": [1.091, 1.092, 1.093, 1.093], "nearest_contacts_Å": "H···O 2.72, H···O 2.94, H···O 2.97, H···O 3.05, H···O 3.06, H···O 3.17", "gas's_Bader_charge": 0.01, "from_its_centre_to_the_untouched_film's_nearest_atom_Å": 3.45, "film's_largest_move_Å": "O 0.01", "film's_strain_energy_eV": 0.0, "film's_bonds_changed": "none", "gas's_atoms_from_its_centre_Å": "C 0.00 0.00 0.00; H 0.19 0.56 0.92; H -1.07 -0.16 -0.12; H 0.50 -0.97 0.05; H 0.38 0.57 -0.85", "film's_atoms_within_4_Å_of_that_centre": "O -1.90 1.71 -2.33; O 1.41 -1.31 -2.91; O -0.35 -0.17 3.49; O -0.82 -2.56 2.45; O 3.27 0.35 -1.81; O -0.66 3.68 0.39; O -2.00 -0.80 -3.09; Si 0.15 -1.72 3.45; Si -1.55 0.69 -3.52; Si 2.93 -1.15 -2.36; O 0.02 0.65 -3.88; O 1.70 -1.94 3.04"}}}, "run_times": ["r²SCAN+rVV10 relaxation and vibrations of the free gas, in VASP (5 atoms): 632 s on 16 vCPUs (Intel Xeon).", "single points in r²SCAN+rVV10, then rev-vdW-DF2, then r²SCAN, then PBE0-D3(BJ), in VASP, 16 runs (5 to 113 atoms): 166 to 2,408 s each on 16 vCPUs (AMD EPYC, Intel Xeon).", "r²SCAN+rVV10 relaxation of the film alone, in VASP, 7 runs (108 atoms): 182 to 678 s each on 16 vCPUs (AMD EPYC, Intel Xeon).", "the search for sites and paths with the learned potential PET-MAD-S 1.6, 5 runs (113 atoms): 1,048 to 8,189 s each on 16 vCPUs (AMD EPYC, Intel Xeon).", "r²SCAN+rVV10 relaxation of the gas at a site, in VASP, 20 runs (113 atoms): 146 to 761 s each on 16 vCPUs (AMD EPYC, Intel Xeon).", "r²SCAN+rVV10 search for the saddle at a top, in VASP, 14 runs (113 atoms): 338 to 1,370 s each on 16 vCPUs (AMD EPYC, Intel Xeon).", "r²SCAN+rVV10 relaxations from both sides of the highest top, in VASP, 5 runs (113 atoms): 1,045 to 1,950 s each on 16 vCPUs (AMD EPYC, Intel Xeon).", "single points in r²SCAN+rVV10, in VASP, 10 runs (108 atoms): 244 to 543 s each on 16 vCPUs (AMD EPYC, Intel Xeon).", "r²SCAN+rVV10 vibrations of the gas in the held film, in VASP, 10 runs (113 atoms): 1,103 to 1,860 s each on 16 vCPUs (AMD EPYC, Intel Xeon)."]}